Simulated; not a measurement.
{"formula": "CrAu6Zn2", "space_group": "P-1", "property": "relaxed structure and formation energy", "method": {"name": "r²SCAN", "program": "dft", "known_error": "On magnetic metals in our tests, it missed measured formation enthalpies by 0.08 eV per atom and volumes by 2% on average. Its competing phases and elements may have used any of our builds. Put on one zero, their energies agreed within 0.13 meV per atom in nine of ten, but about one magnetic run in fifty ended in another state."}, "notes": ["A learned potential took the relaxation's first steps, and DFT finished it. No distortion of lower symmetry was looked for, except any that an order of spins or orbitals brings, so the crystal may be unstable against one.", "The values with spin–orbit coupling rest on a further run, with no atom moved and the spins started along c. All the others leave it out.", "The hull is built from a list of measured and predicted phases of these elements, in the same method. Most of those were relaxed by a learned potential and then loosely by DFT, which in a few left the potential's cell as it was.", "In our tests the cohesive energies of 22 transition metals missed by 0.4 eV per atom on average, and a compound carries its elements' errors in proportion.", "The states at the Fermi level are averaged over about 0.1 eV.", "A label such as Au1 counts that element's sites, in the structure's order.", "The formation energy is relative to antiferromagnetic bcc Cr, fcc Au and hcp Zn.", "Our list of phases has no other structure of this formula, so none was compared.", "r²SCAN puts the magnetic metals Cr, Fe and Co too low in energy beside many of their compounds, so one that has been made can seem unstable, most of all where that element is among its competing phases. In our tests, the formation energies of CoSb, Co₂P, Zr₂Co, HfCo₂, FeGe, FeSi and Cr₃Si lay about 0.1 to 0.2 eV per atom above measured ones, but those of Pt's alloys with Cr or Fe (CrPt₃, FePt, FePt₃ and Fe₃Pt) lay about as far below.", "r²SCAN can give a metal moments that are too large, or that the real one lacks, and can choose the wrong order."], "values": {"formation_energy_eV_per_atom": -0.131, "energy_above_hull_meV_per_atom": 28, "cohesive_energy_eV_per_atom": 3.13, "band_gap_eV": 0.0, "states_at_fermi_level_per_eV_per_atom": 0.29, "unenhanced_sommerfeld_coefficient_mJ_per_K2_per_mol_of_atoms": 0.68, "density_g_per_cm3": 15.22, "volume_Å3_per_atom": 16.54, "magnetic_order": "antiferromagnetic", "kind_of_order_is_decided_in_this_method": true, "net_moment_μB_per_formula_unit": 0.0, "formation_energy_with_spin_orbit_eV_per_atom": -0.14, "band_gap_with_spin_orbit_eV": 0.0, "states_at_fermi_level_with_spin_orbit_per_eV_per_atom": 0.3, "dimensions_of_bonding": 3, "is_polar": false, "nearest_neighbours_Å": {"Au–Zn": 2.68, "Cr–Au": 2.78}, "neighbours": {"Cr": "10 Au at 2.78 to 2.94 Å, 1 Cr at 2.93 Å and 1 Zn at 2.94 Å [cuboctahedron]", "Au1, Au4 and Au6": "4 Zn at 2.68 to 2.97 Å, 7 Au at 2.81 to 3.04 Å and 1 Cr at 2.85 to 2.91 Å [cuboctahedron]", "Au2": "4 Zn at 2.68 to 2.97 Å, 7 Au at 2.83 to 3.02 Å and 1 Cr at 2.94 Å [cuboctahedron]", "Au3 and Au5": "3 Cr at 2.78 to 2.87 Å, 2 Zn at 2.78 to 2.96 Å and 7 Au at 2.81 to 3.04 Å [cuboctahedron]", "Zn1": "10 Au at 2.68 to 2.96 Å, 1 Cr at 2.94 Å and 1 Zn at 3.03 Å [cuboctahedron]", "Zn2": "10 Au at 2.68 to 2.97 Å and 2 Zn at 2.97 and 3.03 Å [cuboctahedron]"}, "lowest_mixture_of_other_formulas": [{"formula": "Au3Zn", "space_group": "Cmce", "share_of_atoms": 0.556, "formation_energy_eV_per_atom": -0.149, "structure_is_from": "the Materials Project"}, {"formula": "CrAu", "space_group": "P4/mmm", "share_of_atoms": 0.222, "formation_energy_eV_per_atom": -0.147, "structure_is_by_analogy": true}, {"formula": "Au5Zn3", "space_group": "Ibam", "share_of_atoms": 0.222, "formation_energy_eV_per_atom": -0.192, "structure_is_from": "the Materials Project"}], "energy_above_that_mixture_meV_per_atom": 28}, "structure": {"cell": {"a": 4.868, "b": 7.72, "c": 8.495, "alpha": 70.98, "beta": 85.31, "gamma": 80.79}, "sites": [["Cr", "2i", 0.2047, 0.3673, 0.1124], ["Au", "2i", 0.0225, 0.1916, 0.4486], ["Au", "2i", 0.1198, 0.5905, 0.3384], ["Au", "2i", 0.241, 0.7467, 0.9935], ["Au", "2i", 0.3032, 0.1424, 0.8921], ["Au", "2i", 0.3411, 0.5292, 0.7708], ["Au", "2i", 0.4386, 0.9303, 0.6721], ["Zn", "2i", 0.1247, 0.9758, 0.2171], ["Zn", "2i", 0.4568, 0.3031, 0.5495]], "relaxed_in": "r²SCAN", "before_relaxation": {"source": "a calculated one from the Alexandria database", "space_group": "C2/c", "cell": {"a": 13.122, "b": 9.605, "c": 4.949, "beta": 97.68}, "sites": [["Cr", "4e", 0, 0.124, 0.25], ["Au", "8f", 0.0591, 0.3776, 0.5192], ["Au", "8f", 0.1112, 0.126, 0.7983], ["Au", "8f", 0.2231, 0.1272, 0.3375], ["Zn", "8f", 0.1643, 0.3719, 0.0847]]}}, "notes_on_the_results": {"notes": ["The crystal's relaxation began in space group C2/c with 18 atoms in the primitive cell, and didn't keep that symmetry."]}, "run_times": {"relaxation_and_ground_state": ["The learned potential PET-OMat, first guess at the structure, which DFT may not use (18 atoms): 9 s on 4 vCPUs (AMD EPYC).", "r²SCAN single point (18 atoms, 30 k-points, spin-polarised): 39 s on 4 vCPUs (Intel Xeon).", "r²SCAN single point, 16 runs (spin-polarised): from 23 s (18 atoms, 128 k-points, light settings) to 4.8 min (36 atoms, 64 k-points, light settings) on 16 vCPUs (Intel Xeon), summing to 28 min.", "r²SCAN relaxation, 6 runs (spin-polarised): from 1.9 min (18 atoms, 144 k-points, 9 steps) to 6.7 min (36 atoms, 175 k-points, 5 steps) on 16 vCPUs (Intel Xeon), summing to 19 min.", "r²SCAN single point with band energies (36 atoms, 175 k-points, bands at 238 k-points, spin-polarised): 9.7 min on 16 vCPUs (Intel Xeon).", "r²SCAN single point with density of states (36 atoms, 36 k-points, 288-point k-mesh for the density of states, spin-polarised): 4.0 min on 16 vCPUs (Intel Xeon).", "r²SCAN+SOC single point with density of states (36 atoms, 36 k-points, 288-point k-mesh for the density of states): 17 min on 16 vCPUs (Intel Xeon).", "Together these used 21 vCPU-hours."]}}